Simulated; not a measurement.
{"series": "As on N's site in different crystals", "what_changes": "the host, in order of its band gap", "about": "These values are gathered from the members' own records, and the series may have further members that aren't given here. A pair of members is compared in the methods that have both. The methods disagree on it if two put it in opposite orders, each by more than any stated margin, and it's otherwise too close to tell if one is within that margin. Signs are counted likewise. A percentage is null where the mean size is within the margin. Agreement between methods doesn't show that they're right.", "quantities": [{"quantity": "the donor level, at which it stops being positive, in eV below the conduction-band bottom", "methods_and_checks": ["Each member is one guest atom in a supercell at one k-point, corrected for the cell's size, and usually by a larger cell in r²SCAN, which in narrow gaps has four. With VASP its structures were searched for in PBEsol and relaxed in r²SCAN, with rVV10 where that is named. The hybrids HSE06 and DD-RSH-CAM, in our DFT code, start mainly from those and from each other's, and r²SCAN's levels are set against HSE06's band edges, so the three aren't independent. Spin–orbit coupling is left out. Where an element has several sites, members may be on different ones. A value that isn't settled is left out, and the members' own records have further doubts. On 104 measured levels r²SCAN was 14% of the gap off on average, which passed our mark. It missed on 3d metals on a site and in Ge. On 105 measured levels HSE06 was 13% of the gap off on average, which passed our mark. It missed on 3d metals on a site, on interstitials and in Ge. On 98 measured levels DD-RSH-CAM was 16% of the gap off on average, which passed our mark. It missed on 3d metals on a site, on interstitials, in Ge, on single acceptors, on interstitial hydrogen and on 3d metals. The tests of the method as it's run here weren't blind: the calculation, and our rules for which values count, were refined after results on those cases had been seen, though nothing was fitted to them. In earlier blind tests against measurement, all three passed our mark on hydrogen and missed it on single donors, and r²SCAN passed it on 3d metals and missed it on single acceptors. A level in the gap is never negative, so the tally of signs says nothing here."], "members": [{"member": "InN (P6_3mc)", "note": "None is counted, though there may be one, in r²SCAN. It isn't settled in HSE06 and DD-RSH-CAM. At a charge of +1 the larger supercell gave no usable energy for its lowest state."}, {"member": "GaN (P6_3mc)", "note": "It has no larger supercell.", "r²SCAN": 2.41, "HSE06": 2.58, "DD-RSH-CAM": 2.64}, {"member": "YAl3N4 (Cm)", "note": "It is (+2/0) in HSE06 and DD-RSH-CAM.", "r²SCAN": 2.78, "HSE06": 2.89, "DD-RSH-CAM": 3.04}, {"member": "InAl7N8 (Cm)", "note": "It was also given starting structures that our other runs suggested, which other members may have lacked.", "r²SCAN": 3.27, "HSE06": 3.45, "DD-RSH-CAM": 3.63}, {"member": "Al7BN8 (Cm)", "note": "It is (+2/0) in each method.", "r²SCAN": 3.62, "HSE06": 3.62, "DD-RSH-CAM": 3.83}, {"member": "GaAl7N8 (Cm)", "note": "It rests on a trapped carrier's orbital in r²SCAN.", "r²SCAN": 3.86, "HSE06": 4.04, "DD-RSH-CAM": 4.27}, {"member": "ScAl7N8 (Cm)", "note": "It rests on a trapped carrier's orbital in r²SCAN.", "r²SCAN": 3.87, "HSE06": 4.0, "DD-RSH-CAM": 4.16}, {"member": "BN (P6_3/mmc)", "note": "It rests on a trapped carrier's orbital in r²SCAN+rVV10.", "r²SCAN+rVV10": 4.71, "HSE06": 4.91, "DD-RSH-CAM": 5.47}, {"member": "AlN (P6_3mc)", "note": "It was also given starting structures that our other runs suggested, which other members may have lacked.", "r²SCAN": 4.17, "HSE06": 4.35, "DD-RSH-CAM": 4.61}, {"member": "Si3N4 (P6_3/m)", "note": "It is (+2/0) in each method.", "r²SCAN": 4.74, "HSE06": 4.82, "DD-RSH-CAM": 5.35}, {"member": "BN (F-43m)", "r²SCAN": 4.71, "HSE06": 5.02, "DD-RSH-CAM": 5.33}, {"member": "Si3N4 (P31c)", "r²SCAN": 4.77, "HSE06": 4.91, "DD-RSH-CAM": 5.36}, {"member": "Si2ON2 (Cmc2_1)", "r²SCAN": 5.6, "HSE06": 5.69, "DD-RSH-CAM": 6.22}], "agreement": {"margin": 0.05, "all methods": {"on_each_member's_sign": {"agree": 12, "disagree": 0}, "on_each_pair's_order": {"agree": 60, "disagree": 2, "too_close_to_tell": 4}}, "DD-RSH-CAM against HSE06": {"on_each_member's_sign": {"agree": 12, "disagree": 0}, "on_each_pair's_order": {"agree": 60, "disagree": 1, "too_close_to_tell": 5}, "mean_difference": 0.302, "mean_absolute_difference_as_percent_of_the_mean_size": 7.2, "mean_absolute_difference_in_changes_between_members_as_percent_of_their_mean_size": 18.1}, "r²SCAN against HSE06": {"on_each_member's_sign": {"agree": 11, "disagree": 0}, "on_each_pair's_order": {"agree": 51, "disagree": 1, "too_close_to_tell": 3}, "mean_difference": -0.143, "mean_absolute_difference_as_percent_of_the_mean_size": 3.5, "mean_absolute_difference_in_changes_between_members_as_percent_of_their_mean_size": 7.7}}}, {"quantity": "the acceptor level, at which it turns negative, in eV above the valence-band top", "methods_and_checks": ["Each member is one guest atom in a supercell at one k-point, corrected for the cell's size, and usually by a larger cell in r²SCAN, which in narrow gaps has four. With VASP its structures were searched for in PBEsol and relaxed in r²SCAN, with rVV10 where that is named. The hybrids HSE06 and DD-RSH-CAM, in our DFT code, start mainly from those and from each other's, and r²SCAN's levels are set against HSE06's band edges, so the three aren't independent. Spin–orbit coupling is left out. Where an element has several sites, members may be on different ones. A value that isn't settled is left out, and the members' own records have further doubts. On 104 measured levels r²SCAN was 14% of the gap off on average, which passed our mark. It missed on 3d metals on a site and in Ge. On 105 measured levels HSE06 was 13% of the gap off on average, which passed our mark. It missed on 3d metals on a site, on interstitials and in Ge. On 98 measured levels DD-RSH-CAM was 16% of the gap off on average, which passed our mark. It missed on 3d metals on a site, on interstitials, in Ge, on single acceptors, on interstitial hydrogen and on 3d metals. The tests of the method as it's run here weren't blind: the calculation, and our rules for which values count, were refined after results on those cases had been seen, though nothing was fitted to them. In earlier blind tests against measurement, all three passed our mark on hydrogen and missed it on single donors, and r²SCAN passed it on 3d metals and missed it on single acceptors. A level in the gap is never negative, so the tally of signs says nothing here."], "members": [{"member": "InN (P6_3mc)", "note": "None is counted, though there may be one, in r²SCAN. It isn't settled in HSE06 and DD-RSH-CAM. At a charge of +1 the larger supercell gave no usable energy for its lowest state."}, {"member": "GaN (P6_3mc)", "note": "None was found in each method. It has no larger supercell."}, {"member": "YAl3N4 (Cm)", "note": "None is counted, though there may be one, in each method."}, {"member": "InAl7N8 (Cm)", "note": "None is counted, though there may be one, in each method. It was also given starting structures that our other runs suggested, which other members may have lacked."}, {"member": "GaAl7N8 (Cm)", "note": "None is counted, though there may be one, in each method."}, {"member": "ScAl7N8 (Cm)", "note": "None is counted, though there may be one, in each method."}, {"member": "BN (P6_3/mmc)", "r²SCAN+rVV10": 4.94, "HSE06": 4.98, "DD-RSH-CAM": 5.81}, {"member": "AlN (P6_3mc)", "note": "None is counted, though there may be one, in r²SCAN and HSE06. It was also given starting structures that our other runs suggested, which other members may have lacked.", "DD-RSH-CAM": 6.35}, {"member": "Si3N4 (P6_3/m)", "note": "It is (0/−2) in each method.", "r²SCAN": 5.01, "HSE06": 4.92, "DD-RSH-CAM": 5.63}, {"member": "BN (F-43m)", "note": "None was found in each method."}, {"member": "Si3N4 (P31c)", "note": "It is (0/−2) in each method.", "r²SCAN": 5.01, "HSE06": 4.9, "DD-RSH-CAM": 5.6}, {"member": "Si2ON2 (Cmc2_1)", "note": "It is (0/−2) in each method.", "r²SCAN": 5.59, "HSE06": 5.52, "DD-RSH-CAM": 6.64}], "agreement": {"margin": 0.05, "all methods": {"on_each_member's_sign": {"agree": 4, "disagree": 0}, "on_each_pair's_order": {"agree": 5, "disagree": 0, "too_close_to_tell": 1}}, "HSE06 against DD-RSH-CAM": {"on_each_member's_sign": {"agree": 4, "disagree": 0}, "on_each_pair's_order": {"agree": 5, "disagree": 0, "too_close_to_tell": 1}, "mean_difference": -0.84, "mean_absolute_difference_as_percent_of_the_mean_size": 14.2, "mean_absolute_difference_in_changes_between_members_as_percent_of_their_mean_size": 41.8}, "r²SCAN against DD-RSH-CAM": {"on_each_member's_sign": {"agree": 3, "disagree": 0}, "on_each_pair's_order": {"agree": 2, "disagree": 0, "too_close_to_tell": 1}, "mean_difference": -0.753, "mean_absolute_difference_as_percent_of_the_mean_size": 12.6, "mean_absolute_difference_in_changes_between_members_as_percent_of_their_mean_size": 44.2}}}, {"quantity": "formation energy from the elements at 0 K, with the Fermi level in mid-gap, in eV", "methods_and_checks": ["The guest comes from its element at 0 K, and any atom that it replaces returns to its own, so no compound limits their chemical potentials. The Fermi level is in the middle of HSE06's gap, and each method has its own lowest charge there. The elements have r²SCAN's structures and magnetic orders in each method, but for weak moments and moves worth under 0.05 eV, and any change that r²SCAN found in a larger supercell is added in each. Unless it's noted otherwise, the r²SCAN and rev-vdW-DF2 values are VASP's, shifted by our DFT code's difference from it on single points in r²SCAN. The HSE06 value comes from the same code and supercells as its levels, with no dispersion forces. The rev-vdW-DF2 value comes from single points in VASP on r²SCAN's structures and spins, at each charge within 0.5 eV of the lowest in r²SCAN. HSE06's and rev-vdW-DF2's formation energies haven't been checked against measurements."], "members": [{"member": "GaN (P6_3mc)", "note": "It has no larger supercell.", "r²SCAN": 3.64, "HSE06": 3.53, "rev-vdW-DF2": 3.77}, {"member": "YAl3N4 (Cm)", "r²SCAN": 1.33, "HSE06": 0.96, "rev-vdW-DF2": 1.86}, {"member": "InAl7N8 (Cm)", "note": "It was also given starting structures that our other runs suggested, which other members may have lacked.", "r²SCAN": 4.04, "HSE06": 3.74, "rev-vdW-DF2": 4.2}, {"member": "Al7BN8 (Cm)", "r²SCAN": 5.36, "HSE06": 5.05, "rev-vdW-DF2": 5.43}, {"member": "GaAl7N8 (Cm)", "r²SCAN": 5.42, "HSE06": 5.17, "rev-vdW-DF2": 5.49}, {"member": "ScAl7N8 (Cm)", "r²SCAN": 4.07, "HSE06": 3.78, "rev-vdW-DF2": 4.24}, {"member": "BN (P6_3/mmc)", "r²SCAN+rVV10": 6.77, "HSE06": 6.79, "rev-vdW-DF2": 6.67}, {"member": "AlN (P6_3mc)", "note": "It was also given starting structures that our other runs suggested, which other members may have lacked.", "r²SCAN": 5.7, "HSE06": 5.4, "rev-vdW-DF2": 5.76}, {"member": "Si3N4 (P6_3/m)", "r²SCAN": 6.16, "HSE06": 5.95, "rev-vdW-DF2": 5.96}, {"member": "BN (F-43m)", "note": "The shift of VASP's values is 0.29 eV downwards.", "r²SCAN": 10.04, "HSE06": 9.68, "rev-vdW-DF2": 9.93}, {"member": "Si3N4 (P31c)", "r²SCAN": 6.19, "HSE06": 5.94, "rev-vdW-DF2": 6.01}, {"member": "Si2ON2 (Cmc2_1)", "r²SCAN": 5.11, "HSE06": 5.02, "rev-vdW-DF2": 4.75}], "agreement": {"margin": 0.1, "all methods": {"on_each_member's_sign": {"agree": 12, "disagree": 0}, "on_each_pair's_order": {"agree": 62, "disagree": 0, "too_close_to_tell": 4}}, "rev-vdW-DF2 against HSE06": {"on_each_member's_sign": {"agree": 12, "disagree": 0}, "on_each_pair's_order": {"agree": 62, "disagree": 0, "too_close_to_tell": 4}, "mean_difference": 0.255, "mean_absolute_difference_as_percent_of_the_mean_size": 6.3, "mean_absolute_difference_in_changes_between_members_as_percent_of_their_mean_size": 15.2}, "r²SCAN against HSE06": {"on_each_member's_sign": {"agree": 11, "disagree": 0}, "on_each_pair's_order": {"agree": 51, "disagree": 0, "too_close_to_tell": 4}, "mean_difference": 0.258, "mean_absolute_difference_as_percent_of_the_mean_size": 5.2, "mean_absolute_difference_in_changes_between_members_as_percent_of_their_mean_size": 4.5}}}]}